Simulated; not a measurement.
{"capacitor": "A film of wurtzite AlN (0001), 10 cation planes thick, at the polar bulk's lattice, between W(110) electrodes", "model": "It's a periodic stack at 0 K, which starts as one domain with abrupt, coherent interfaces, though the search may move their outermost anions. One slab of the electrode joins the film's top to the next image's bottom, which shorts the capacitor. The cell's area is 41.6 Å², each plane has 5 of the film's cations, and the electrodes are strained onto it. Unless a change is named, the film starts stoichiometric, in whole bilayers. Polarisation is counted from the flat, layered form's, so it points to the metal-polar face.", "method": "Plane-wave PAW DFT in VASP 6.6.1 at 520 eV, with 4 irreducible k-points, Gaussian smearing of 0.15 eV and no spin. For each face the learned potential PET-MAD proposed structures, from a basin-hopping search of the registry and the outermost atoms' places, at one orientation of the electrode. Where it found several low ones, they were ranked by three DFT steps each, in a film of 6 cation planes whose middle was held as in the bulk. The whole stack's atoms and its third cell vector were then relaxed in r²SCAN+rVV10, with PET-MAD proposing the steps. Every other method is a single point on that structure. A barrier is the distance from the Fermi level to the film's band edge, extrapolated to its outermost cations along the straight line of the electrostatic potential at its middle's atoms, whose slope is the field. In a polar (001) fluorite that line is fitted with a tail from each face, which falls to 31% a plane, so its field is the one that the middle would have without the faces' distortions. r²SCAN+rVV10's edges are those of a crystal that repeats the film's middle, on a Γ-centred mesh and without spin–orbit coupling. Each other method's edges are those, moved by its difference from r²SCAN+rVV10 in the bulk. r²SCAN+rVV10, PBEsol, LDA and RPBE, whose gaps are too small, are each self-consistent in the whole stack, as is TASK, whose gap is wider. The values with HSE06's edges keep r²SCAN+rVV10's potential and Fermi level in the stack. The polarisation is the Berry phase of the crystal that repeats the middle, and the displacement field adds the electrons' response to the film's field, by PBEsol's optical permittivity. A layer's offset is null where it lacks a fifth or more of the bulk's anions. A contact is a pair within 1.2 times the sum of its covalent radii, and isn't a bond where anions lie between two metals.", "known_errors": "These ideal interfaces miss our marks against measured ones, which are rough, oxidised and full of defects. Our 52 barriers with HSE06's edges are a mean of 0.6 eV (28%) off, counting three that we couldn't calculate as wholly wrong, and their changes between electrodes 0.47 eV (94%), with 71% of signs right. In GaN the Fermi level always came out too near the valence band, by up to 1.2 eV. In our own tests, HSE06 in the whole stack differed from its edges alone by a mean of 0.15 eV, and by up to 0.7 (25%). An electrode twice as thick moved two stacks' barriers by up to 0.07 eV (3%), and Quantum ESPRESSO matched VASP's PBEsol barriers to a mean of 0.01 eV (under 1%). The barriers' changes on switching also miss our mark. Eight are a mean of 0.7 eV (130%) from measured ones, which is worse than guessing no change. SrRuO₃'s screening length on BaTiO₃ is 2.1 and 3.4 times two measured ones. An electrode twice as thick moved two stacks' changes by 0.05 eV (14 and 10%). Faces of nearly the same energy can have very different barriers, and the search can miss a lower one. Between HfO₂, Hf₀.₅Zr₀.₅O₂ and ZrO₂ on one electrode, beyond the usual shift between those films, 30% of the barriers differed by over 0.25 eV (14% of their mean), and the worst by 2.5 eV, which can reverse the change on switching. So such a difference may come from the face that was found, and not from the film or electrode.", "numerical_checks": "The relaxation took 9 DFT points, and left a largest force of 0.030 eV/Å. A single point with spin ended with no moment over 0.05 µB. A finer k-mesh moves PBEsol's barriers by up to 0.042 eV (1.0% of its gap), and the voltage across the film from 0.818 to 0.749 V (by 8%).", "the_film's_bulk": {"lattice": "stress-free", "atoms_in_its_cell": 4, "that_cell's_r²SCAN+rVV10_edges_A": [3.101, 3.101, 4.968], "angles_deg": [90.0, 90.0, 120.0], "gaps_eV": {"r²SCAN+rVV10": 4.93, "PBEsol": 4.22, "LDA": 4.32, "RPBE": 4.34, "TASK": 6.01, "HSE06": 5.67}, "the_polar_phase's_r²SCAN+rVV10_polarisation_across_the_film_uC_per_cm2": 135.2, "its_PBEsol_optical_permittivity": 4.7}, "the_electrodes": {"crystal": "bcc W", "face": "W(110)", "r²SCAN+rVV10_bulk_a_b_c_A": [3.153, 3.153, 3.153], "principal_strains_to_fit_the_film_percent": [0.4, -1.7], "atomic_planes": 5, "atoms_in_its_first_plane": {"W": 6}}, "on_switching": {"about": "The downward state is the upward one inverted. Each polarity has its own lowest interfaces, so these include any change in their bonding or registry, which a real electrode may not follow. The effective screening length is ε₀ times the barrier's change over the displacement field's, and is negative where that bonding outweighs the imperfect screening.", "either_electrode": {"electron_barrier_with_the_polarisation_pointing_away_less_towards_it_eV": {"r²SCAN+rVV10": -0.88, "PBEsol": -0.82, "LDA": -0.81, "RPBE": -0.86, "TASK": -0.92, "the_methods_agree_in_sign": "yes", "PBEsol_on_a_finer_k-mesh": -0.75}, "r²SCAN+rVV10_effective_screening_length_A": -0.028}}, "polarised_upwards": {"outcome": "It stays polar, with 101% of the bulk's polarisation across its middle.", "between_the_outermost_cation_planes_A": 22.43, "barriers_at_the_bottom_and_top_eV": {"HSE06's edges on r²SCAN+rVV10's line-up": {"for_electrons": [2.19, 3.07], "for_holes": [3.5, 2.62]}, "r²SCAN+rVV10": {"for_electrons": [2.1, 2.98], "for_holes": [2.85, 1.97]}, "PBEsol": {"for_electrons": [1.68, 2.5], "for_holes": [2.56, 1.74]}, "LDA": {"for_electrons": [1.77, 2.58], "for_holes": [2.57, 1.76]}, "RPBE": {"for_electrons": [1.73, 2.59], "for_holes": [2.62, 1.76]}, "TASK": {"for_electrons": [2.85, 3.77], "for_holes": [3.18, 2.26]}, "PBEsol_on_a_finer_k-mesh": {"for_electrons": [1.72, 2.47], "for_holes": [2.52, 1.77]}}, "upward_field_in_the_film_MV_per_cm": {"r²SCAN+rVV10": 3.9, "PBEsol": 3.6, "LDA": 3.6, "RPBE": 3.8, "TASK": 4.1}, "r²SCAN+rVV10_in_the_middle": {"upward_polarisation_of_its_structure_at_no_field_uC_per_cm2": 137.0, "upward_displacement_field_uC_per_cm2": 138.6, "strain_across_the_film_percent": 0.1}, "r²SCAN+rVV10_cation_planes_from_the_bottom": {"height_A": [0.0, 2.48, 4.97, 7.46, 9.95, 12.43, 14.92, 17.41, 19.9, 22.43], "cations'_offset_above_their_layer's_anions_A": [0.6, 0.59, 0.6, 0.6, 0.6, 0.6, 0.6, 0.6, 0.6, 0.64], "that_offset_in_the_bulk_A": [0.59, 0.59, 0.59, 0.59, 0.59, 0.59, 0.59, 0.59, 0.59, 0.59], "states_at_the_Fermi_level_per_eV_and_cation": [0.011, 0.0009, 9.6e-05, 9.8e-06, 1.7e-06, 5.1e-06, 4.1e-05, 0.00053, 0.0038, 0.02], "cations'_mean_Bader_charge_e": [2.39, 2.4, 2.4, 2.4, 2.4, 2.4, 2.4, 2.4, 2.39, 2.2]}, "r²SCAN+rVV10_interfaces": {"bottom": {"outermost_cations_to_the_electrode's_first_plane_A": 2.62, "that_plane's_buckling_A": 0.05, "outermost_non-metals'_heights_beyond_those_cations_A": {"N": [0.46, 0.47, 0.64, 0.68, 0.73]}, "contacts_from_the_film_to_the_electrode": [{"pair": "N–W", "per_nm2": 21.6, "shortest_and_mean_A": [2.15, 2.39]}, {"pair": "Al–W", "per_nm2": 24.0, "shortest_and_mean_A": [2.73, 3.0]}], "Bader_charge_of_the_electrode's_nearer_half_e_per_nm2": 4.09, "outermost_non-metals'_mean_Bader_charges_e": {"N": -2.16}, "search": "Of 192 structures relaxed on PET-MAD, no other was distinct and low enough to try in DFT."}, "top": {"outermost_cations_to_the_electrode's_first_plane_A": 2.59, "that_plane's_buckling_A": 0.11, "outermost_non-metals'_heights_beyond_those_cations_A": {"N": [-0.66, -0.66, -0.64, -0.62, -0.6]}, "contacts_from_the_film_to_the_electrode": [{"pair": "Al–W", "per_nm2": 26.4, "shortest_and_mean_A": [2.74, 3.02]}], "Bader_charge_of_the_electrode's_nearer_half_e_per_nm2": -4.58, "outermost_non-metals'_mean_Bader_charges_e": {"N": -2.39}, "search": "PET-MAD relaxed 192 structures, and DFT tried 2. In J/m² over the chosen one they had 0.01, 0.00 in r²SCAN+rVV10, roughly, and -0.30, 0.00 on PET-MAD."}}, "r²SCAN+rVV10_structure": {"formula": "N50Al50W30", "cell_A": [[0.0, 5.371, 0.0], [-7.752, 2.685, 0.0], [4.264, -0.949, 36.556]], "only_these_atoms_are_printed": "those from 0.7 Å inside the outermost cations' planes to 3.7 Å outside", "atoms_x_y_z_A": "W -7.06 5.01 -2.64; W -7.02 7.64 -2.64; W -1.94 4.00 -2.61; W -1.84 1.27 -2.61; W -4.48 3.30 -2.61; W -4.47 5.99 -2.59; N -6.13 3.50 -0.73; N -7.64 6.27 -0.68; N -3.05 3.57 -0.64; N -1.51 0.90 -0.47; N -4.56 6.20 -0.46; Al -1.48 2.68 -0.03; Al -6.11 5.32 -0.02; Al -7.70 2.68 0.00; Al -3.02 5.34 0.02; Al -4.57 2.61 0.03; N -4.61 2.67 21.77; N -1.48 2.63 21.77; N -3.03 5.33 21.78; N -6.12 5.36 21.80; N -7.70 8.01 21.83; Al -3.05 3.51 22.40; Al -4.55 6.26 22.41; Al -7.69 6.21 22.43; Al -6.16 3.58 22.44; Al -1.50 0.85 22.46; W -0.20 4.93 24.96; W -5.38 5.76 25.01; W -5.30 3.07 25.02; W -2.84 1.37 25.02; W -0.25 2.26 25.03; W -2.77 4.05 25.07"}}, "run_times": ["r²SCAN+rVV10 relaxation of the film's bulk crystal in VASP (4 atoms): 126 s on 32 vCPUs (AMD EPYC).", "r²SCAN+rVV10, PBEsol, LDA, RPBE, TASK band edges of the film's bulk crystal in VASP (4 atoms): 22 s on 32 vCPUs (AMD EPYC).", "HSE06 band edges of the film's bulk crystal in VASP (4 atoms): 49 s on 32 vCPUs (AMD EPYC).", "r²SCAN+rVV10 Berry phases and PBEsol optical permittivity of the film's bulk crystal in VASP (4 atoms): 206 s on 32 vCPUs (Intel Xeon).", "r²SCAN+rVV10 relaxation of an electrode's bulk crystal in VASP (2 atoms): 181 s on 16 vCPUs (AMD EPYC).", "search for an interface's structure with the learned potential PET-MAD, 2 runs (70 atoms): 267 to 403 s each on 32 vCPUs (AMD EPYC).", "first relaxation of a capacitor with the learned potential PET-MAD, 3 runs (90 to 130 atoms): 15 to 36 s each on 8 vCPUs (AMD EPYC, Intel Xeon).", "r²SCAN+rVV10 relaxation of a capacitor in VASP, with steps from PET-MAD, 3 runs (90 to 130 atoms): 785 to 2,474 s each on 32 vCPUs (AMD EPYC, Intel Xeon).", "r²SCAN+rVV10 single point of a capacitor in VASP, with Bader charges by critic2 (130 atoms): 363 s on 32 vCPUs (AMD EPYC).", "PBEsol, LDA, RPBE single points of a capacitor in VASP (130 atoms): 504 s on 32 vCPUs (AMD EPYC).", "PBEsol single point of a capacitor in VASP (130 atoms): 547 s on 32 vCPUs (AMD EPYC).", "r²SCAN+rVV10 single point of a capacitor with spin in VASP (130 atoms): 1,647 s on 32 vCPUs (AMD EPYC).", "TASK single point of a capacitor in VASP (130 atoms): 554 s on 32 vCPUs (AMD EPYC).", "r²SCAN+rVV10 band edges and Berry phase of a crystal that repeats the film's middle in VASP (4 atoms): 53 s on 32 vCPUs (AMD EPYC)."]}